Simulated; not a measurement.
{"series": "Adatoms on Co(0001) with W in a quarter of its top layer", "what_changes": "the adatom", "about": "These values are gathered from the members' own records, and the series may have further members that aren't given here. A pair of members is compared in the methods that have both. The methods disagree on it if two put it in opposite orders, each by more than any stated margin, and it's otherwise too close to tell if one is within that margin. Signs are counted likewise. A percentage is null where the mean size is within the margin. Agreement between methods doesn't show that they're right.", "quantities": [{"quantity": "barrier for hopping, in the easiest direction, in eV", "methods_and_checks": ["Plane-wave PAW in the DFT code. Sites and paths were searched on a learned potential that was corrected to each member's first method, and were converged in every semilocal one, while any hybrid's values are single points. A barrier for hopping is the highest saddle on the lowest route that was found from the adatom's lowest site to a copy of it, less that site's energy. On flat faces, mostly of metals, r²SCAN+rVV10's barriers have a median error of 26% against 87 measurements, which misses our mark of 20%. No strained, capped, alloyed or partly covered metal was among them."], "members": [{"member": "Cu", "RPBE": 0.177, "r²SCAN+rVV10": 0.275}, {"member": "Mo", "RPBE": 0.553, "r²SCAN+rVV10": 0.296}, {"member": "Ru", "note": "Its own record lists a doubt.", "RPBE": 0.23, "r²SCAN+rVV10": 0.127}], "agreement": {"margin": 0.02, "r²SCAN+rVV10 against RPBE": {"on_each_member's_sign": {"agree": 3, "disagree": 0}, "on_each_pair's_order": {"agree": 2, "disagree": 1}, "mean_difference": -0.0873, "mean_absolute_difference_as_percent_of_the_mean_size": 47.7, "mean_absolute_difference_in_changes_between_members_as_percent_of_their_mean_size": 94.4}}}, {"quantity": "adsorption energy, in eV", "methods_and_checks": ["Plane-wave PAW in the DFT code. Sites and paths were searched on a learned potential that was corrected to each member's first method, and were converged in every semilocal one, while any hybrid's values are single points. An adsorption energy is from the clean slab and the free atom, and is negative where the atom binds. Against 26 measured adsorption energies of metal atoms, nearly all on metals, r²SCAN+rVV10's median error is 26% (0.53 eV; always guessing the measured median gives 15%), and it binds too strongly in 21. That misses our mark of 10%."], "members": [{"member": "Cu", "RPBE": -2.818, "r²SCAN+rVV10": -3.635}, {"member": "Mo", "RPBE": -4.258, "r²SCAN+rVV10": -4.068}, {"member": "Ru", "note": "Its own record lists a doubt.", "RPBE": -4.726, "r²SCAN+rVV10": -5.219}], "agreement": {"margin": 0.02, "r²SCAN+rVV10 against RPBE": {"on_each_member's_sign": {"agree": 3, "disagree": 0}, "on_each_pair's_order": {"agree": 3, "disagree": 0}, "mean_difference": -0.373, "mean_absolute_difference_as_percent_of_the_mean_size": 12.7, "mean_absolute_difference_in_changes_between_members_as_percent_of_their_mean_size": 52.8}}}]}